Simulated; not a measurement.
{"formula": "Ru2TiGa", "space_group": "P4/mmm", "property": "plasma frequency and Fermi velocity", "method": {"name": "r²SCAN", "program": "The DFT code and BoltzTraP2 26.3.1", "known_error": "In our tests on 28 metals, its plasma frequencies missed the measured ones by 13% in the median and were mostly too high, most of all in the magnets Fe and FeSn, at 1.7 and 2.6 times the measured."}, "notes": ["BoltzTraP2 interpolated the bands from 336 irreducible k-points. The sums over the Fermi surface are at 300 K, without spin–orbit coupling. The plasma frequency is Drude's, unscreened. All electrons are taken to have one mean free path λ, which isn't calculated. Correlations that make electrons heavier are left out."], "structure": {"cell": {"a": 4.239, "c": 3.082}, "sites": [["Ru", "2e", 0, 0.5, 0.5], ["Ti", "1a", 0, 0, 0], ["Ga", "1c", 0.5, 0.5, 0]], "relaxed_in": "r²SCAN", "starting_structure": "a calculated one from the Open Quantum Materials Database"}, "values": {"plasma_frequency_eV": 4.94, "rms_fermi_velocity_1e5_m_per_s": 4.63, "resistivity_times_mean_free_path_1e-16_ohm_m2": 10.3, "lowest_plasma_frequency_eV": 4.38, "highest_plasma_frequency_eV": 5.89, "resistivity_times_mean_free_path_along_best_axis_1e-16_ohm_m2": 7.88, "resistivity_times_mean_free_path_along_worst_axis_1e-16_ohm_m2": 12.2}, "ground_state": {"method": "r²SCAN", "program": "dft", "energy_above_hull_meV_per_atom": 15, "magnetic_order": "none"}, "notes_on_the_results": {"notes": ["The plasma frequency is 4.38 eV in the ab plane and 5.89 along c, with a root mean square of 4.94. On their own k-mesh, these sums have 0.60 states per eV and atom at the Fermi level.", "The resistivity times λ is 12.2 × 10⁻¹⁶ Ω m² in the ab plane and 7.88 along c, with a harmonic mean of 10.3.", "The remaining notes are on the crystal's structure and ground state.", "The crystal lies 15 meV per atom above another structure of this formula, one from the Materials Project in space group Fm-3m."]}, "run_times": {"this_property": ["r²SCAN single point with band energies, 3 runs (4 atoms, 784 k-points): from 8 s (bands at 135 k-points) to 11 s (bands at 320 k-points) on 4 vCPUs (AMD EPYC), summing to 28 s.", "BoltzTraP2, band interpolation and Boltzmann transport, 2 runs (4 atoms, 5 bands): 8 s (336 irreducible k-points) and 9 s (135 irreducible k-points) on 4 vCPUs (AMD EPYC).", "Together these used 3.0 vCPU-minutes."]}}